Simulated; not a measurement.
{"formula": "Al4CON2", "space_group": "I-42m", "property": "phonon spectrum", "method": {"name": "harmonic phonons by finite displacements in r²SCAN", "program": "The DFT code for the forces and phonopy 4.13 for the interpolation, with our own scripts for the force constants and sums", "known_error": "In our tests of r²SCAN on insulators without moments, the highest optical frequency at Γ, without any longitudinal shift, was typically 1.3% from the measured one (91 crystals) and the entropy at 298 K 1.2% (62), with nine in ten within about 6 and 4%, but one soft polar mode was 30% too low."}, "notes": ["The force constants are from frozen waves at 10 distinct wavevectors, on a superlattice that is at least 12 Å across.", "The LO–TO splitting is from Born charges and ε∞ found by perturbation theory with r²SCAN.", "The optical frequencies at Γ are without the shift of the longitudinal modes.", "The sums over the modes are given whether or not the crystal survives to each temperature, and leave out anharmonicity and thermal expansion.", "An instability between the calculated wavevectors could be missed, as could a weak one to a uniform strain.", "The Debye temperature is that of a Debye spectrum with the same mean frequency, and can lie far from the usual one, which rests on the sound waves.", "The dispersion's lines are in the reciprocal axes of the conventional cell, and run from Γ up to the wave that doubles the primitive cell. A point with * is interpolated, which is least sure for the lowest branches, and can make a real mode imaginary. At ζ = 0 the longitudinal modes have their shift for that direction.", "Wavevectors q are in the reciprocal axes of the conventional cell.", "The remaining notes are on the crystal's structure and ground state.", "The gap in r²SCAN is typically 20 to 30% too narrow, by our tests."], "structure": {"cell": {"a": 4.391, "c": 8.96}, "sites": [["Al", "8i", 0.2441, 0.2441, 0.1277], ["C", "2a", 0, 0, 0], ["O", "2b", 0, 0, 0.5], ["N", "4d", 0, 0.5, 0.25]], "relaxed_in": "r²SCAN", "starting_structure": "a calculated one from the Alexandria database"}, "values": {"has_imaginary_modes": false, "highest_frequency_cm-1": 945, "optical_frequencies_at_gamma_cm-1": [316, 316, 347, 347, 393, 404, 449, 477, 477, 478, 498, 589, 647, 647, 655, 673, 673, 680, 797, 797, 838], "highest_longitudinal_frequency_at_gamma_cm-1": 945, "frequencies_at_zone_boundary_cm-1": {"q = (1/2, 1/2, 0)": [200, 216, 224, 228, 229, 247, 331, 358, 429, 437, 444, 456, 507, 559, 566, 631, 633, 658, 670, 696, 757, 803, 835, 843], "q = (1/2, 0, 1/2)": [203, 233, 267, 284, 303, 313, 370, 374, 386, 393, 446, 458, 485, 503, 525, 656, 663, 673, 687, 687, 779, 803, 833, 878], "q = (0, 0, 1)": [220, 220, 245, 245, 319, 319, 326, 333, 337, 345, 469, 469, 509, 565, 565, 648, 648, 648, 682, 682, 794, 794, 835, 927]}, "dispersion_cm-1": {"(ζ, 0, 0)": {"ζ = 0": [0, 0, 0, 316, 317, 347, 353, 393, 404, 449, 477, 478, 498, 506, 589, 647, 655, 673, 673, 680, 740, 797, 838, 909], "ζ = 1/4*": [122, 134, 172, 304, 305, 338, 352, 385, 392, 446, 455, 464, 492, 520, 560, 652, 656, 674, 677, 691, 746, 798, 840, 897], "ζ = 1/2": [232, 237, 239, 242, 334, 342, 345, 353, 400, 413, 425, 480, 482, 493, 523, 651, 670, 675, 676, 697, 769, 796, 860, 868], "ζ = 3/4*": [216, 227, 265, 279, 298, 309, 344, 352, 363, 380, 467, 472, 501, 503, 534, 649, 655, 666, 683, 696, 792, 794, 834, 902], "ζ = 1": [220, 220, 245, 245, 319, 319, 326, 333, 337, 345, 469, 469, 509, 565, 565, 648, 648, 648, 682, 682, 794, 794, 835, 927]}, "(ζ, ζ, 0)": {"ζ = 0": [0, 0, 0, 316, 317, 347, 353, 393, 404, 449, 477, 478, 498, 506, 589, 647, 655, 673, 673, 680, 740, 797, 838, 909], "ζ = 1/8*": [54, 95, 145, 310, 324, 327, 351, 386, 394, 446, 467, 470, 501, 519, 573, 645, 654, 674, 679, 680, 744, 798, 839, 902], "ζ = 1/4": [110, 187, 268, 278, 284, 300, 340, 342, 396, 438, 457, 482, 518, 522, 551, 640, 654, 668, 678, 686, 748, 800, 840, 883], "ζ = 3/8*": [166, 240, 242, 262, 262, 273, 274, 371, 400, 437, 456, 468, 512, 550, 554, 634, 649, 659, 667, 693, 751, 802, 842, 854], "ζ = 1/2": [200, 216, 224, 228, 229, 247, 331, 358, 429, 437, 444, 456, 507, 559, 566, 631, 633, 658, 670, 696, 757, 803, 835, 843]}, "(0, 0, ζ)": {"ζ = 0": [0, 0, 0, 316, 316, 347, 347, 402, 404, 477, 477, 478, 485, 498, 589, 647, 647, 655, 673, 673, 768, 797, 797, 945], "ζ = 1/4*": [66, 66, 90, 312, 312, 343, 343, 385, 390, 475, 475, 475, 501, 512, 572, 647, 647, 654, 675, 675, 780, 797, 797, 943], "ζ = 1/2": [128, 128, 178, 297, 297, 333, 333, 356, 363, 456, 473, 473, 525, 538, 544, 647, 647, 651, 678, 678, 795, 795, 805, 938], "ζ = 3/4*": [183, 183, 262, 272, 272, 323, 323, 334, 341, 409, 470, 470, 514, 557, 558, 648, 648, 649, 681, 681, 794, 794, 826, 931], "ζ = 1": [220, 220, 245, 245, 319, 319, 326, 333, 337, 345, 469, 469, 509, 565, 565, 648, 648, 648, 682, 682, 794, 794, 835, 927]}}, "density_of_states": {"bin_width_cm-1": 50, "percent_of_modes": [0, 0, 1, 3, 6, 10, 10, 7, 6, 9, 10, 1, 4, 17, 1, 5, 7, 3, 1]}, "mean_frequency_cm-1": 504, "mean_frequency_by_element_cm-1": {"Al": 412, "C": 719, "O": 449, "N": 609}, "debye_temperature_of_the_mean_frequency_K": 967, "widest_gap_cm-1": 42, "branch_groups": [{"branches": 15, "range_cm-1": [0, 589], "kinetic_energy_percent": {"Al": 68, "O": 19}}, {"branches": 5, "range_cm-1": [631, 712], "kinetic_energy_percent": {"N": 77, "Al": 20}}, {"branches": 4, "range_cm-1": [740, 945], "kinetic_energy_percent": {"C": 57, "N": 21, "Al": 21}}], "zero_point_energy_meV_per_atom": 93.8, "vibrational_free_energy_meV_per_atom": {"50 K": 94, "100 K": 93, "200 K": 90, "298 K": 81, "600 K": 25, "1000 K": -102}, "vibrational_entropy_J_per_K_mol_atoms": {"50 K": 0.2, "100 K": 1.2, "200 K": 5.8, "298 K": 11.0, "600 K": 24.4, "1000 K": 36.1}, "isochoric_heat_capacity_J_per_K_mol_atoms": {"50 K": 0.5, "100 K": 3.3, "200 K": 10.5, "298 K": 15.6, "600 K": 21.8, "1000 K": 23.7}, "isochoric_specific_heat_at_298_K_J_per_g_K": 0.762, "mean_on_site_force_constant_N_per_m": {"Al": 319, "C": 400, "O": 200, "N": 329}, "rms_displacement_along_one_axis_at_298_K_Å": {"Al": 0.059, "C": 0.063, "O": 0.064, "N": 0.061}, "rms_displacement_along_one_axis_at_0_K_Å": {"Al": 0.043, "C": 0.05, "O": 0.051, "N": 0.048}, "rms_displacement_by_axis_at_298_K_Å": {"Al": {"c": 0.059, "perpendicular to c": 0.059}, "C": {"c": 0.06, "perpendicular to c": 0.064}, "O": {"c": 0.065, "perpendicular to c": 0.063}, "N": {"c": 0.061, "perpendicular to c": 0.061}}}, "ground_state": {"method": "r²SCAN", "program": "dft", "energy_above_hull_meV_per_atom": 72, "magnetic_order": "none"}, "notes_on_the_results": {"notes": ["The zone's boundary is listed only where a wave doubles the cell. The softest mode there has 65% of its kinetic energy on Al, 18% on C and 14% on N. C moves furthest."]}, "run_times": {"this_property": ["r²SCAN single point, 11 runs (8 atoms, 256 k-points): 8 to 12 s each on 4 vCPUs (AMD EPYC), summing to 1.9 min.", "r²SCAN single point, 67 runs: from 6 s (16 atoms, 128 k-points) to 17 s (32 atoms, 64 k-points) on 16 vCPUs (AMD EPYC), summing to 13 min.", "r²SCAN DFPT permittivity and Born charges with their ground state (8 atoms, 128 k-points, further k-points of its own for the field's response): 10 s on 4 vCPUs (AMD EPYC).", "phonopy, phonon spectrum and thermal properties from given force constants (8 atoms): 2 s on 4 vCPUs (Intel Xeon).", "phonopy, phonon density of states from given force constants (8 atoms): 2 s on 4 vCPUs (Intel Xeon).", "phonopy, phonon dispersion from given force constants (8 atoms): 1 s on 4 vCPUs (Intel Xeon).", "Together these used 3.5 vCPU-hours."]}}